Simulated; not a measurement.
{"title": "In (adatom) + As (top layer) → In (top layer) + As (adatom), on Si(001)-2×1, with its top layer of As, with its path", "sort": "an adatom's exchange into the top layer", "process": "epitaxy on Si from the vapour, or its doping, pretreatment or contamination", "equation": "In (adatom) + As (top layer) → In (top layer) + As (adatom)", "surface": "Si(001)-2×1, with its top layer of As: rows of dimers, eight to a cell. It is clean. Before the step it holds one adatom, in the lowest place that was found outside the top layer. The displaced atom ends wherever the lowest path that was found leaves it, which needn't be its own lowest place.", "series": [{"series": "an adatom's exchange into the top layer, as the dopant changes (crystal: Si; face: (001)-2×1; cover: none; top layers: with its top layer of As)", "what_changes": "the dopant", "here": "In"}, {"series": "an adatom's exchange into the top layer, as the top layers change (dopant: In; crystal: Si; face: (001)-2×1; cover: none)", "what_changes": "the top layers", "here": "with its top layer of As"}], "method": {"slab": "The slab has 7 atomic layers, and was built at the bulk's r²SCAN+rVV10 lattice constants. Its lowest two layers are held, as is the underside's ending of H. The top's reconstruction and cover were chosen, and weren't tested against others. For this record DFT relaxed all but the 64 held atoms of the slab's 145 (InSi₉₆As₁₆H₃₂), in a periodic cell of 15.37 by 15.37 Å at 90° (2.36 nm²) that is 25 Å high.", "dft": "Plane-wave PAW DFT in our DFT code, with a cutoff of 510 eV (around which the plane waves fade out), the single k-point (0.25, 0.25), Gaussian smearing of 0.02 eV and a dipole correction. Structures were converged on r²SCAN+rVV10's own forces, to 0.03 eV/Å unless a doubt says otherwise, by our optimiser, in which a learned potential only chooses the next point. Each energy is then a single point with a search for lower electronic states, magnetic ones included. The values in HSE06-D3(BJ), rev-vdW-DF2 and RPBE are such single points on r²SCAN+rVV10's structures, and not those methods' own minima or saddles. RPBE has no dispersion term, so can put a state that dispersion binds, as it does a large adsorbed molecule, far too high.", "search": "Paths were searched with the potential PET-MAD (PET-MAD-S 1.6, learned from r²SCAN without spin), with D3(BJ) added. It relaxed 32 chains of images to 4 given ends, and found 32 paths, repeats included. 3 of the lowest paths were then tried in DFT. The record gives one that runs downhill from the gas if there is one, and otherwise the lowest, preferring those without side reactions. Each saddle has a negative curvature in DFT, and was followed down on both sides. A lower path, or another reaction altogether, may exist.", "zero_point_terms": "They are harmonic, from the vibrations of 5 atoms at and around the reacting bonds, with all the others held. Each is for r²SCAN+rVV10's own states, and needn't suit a method whose value is between others.", "warnings": "The optimiser's points go through the program's interface for dynamics, which can warn of a trajectory's energy whenever the search jumps to an unrelated structure. A real change of electronic state at a given structure shows against its single point, and is then listed as a doubt."}, "known_errors": ["This sort of step hasn't been checked against measurements. Where 17 of our saddles' energies from the gas were set against experiments, mostly for small molecules on silicon and metals, r²SCAN+rVV10 was off by 0.38 eV on average (70% of their mean size), and too low in 16. On the same structures the error was 0.30 eV (55%) in rev-vdW-DF2, 0.28 eV (51%) in RPBE.", "In 94 random steps of this kind, a second search with two to four times the tries found a path more than 0.1 eV lower, or one with no barrier, in 6, where barriers averaged 1.0 eV. Six slower ones hadn't ended, and neither search can find a mechanism that wasn't among its routes.", "On our structures, mostly of non-metals, VASP's single points repeated 133 of r²SCAN+rVV10's barriers to 0.008 eV on average (1% of their mean size), and 159 reaction energies to 0.012 eV (1%). A finer k-mesh moved such values by under 0.01 eV on average (under 1%), and by 0.17 eV at most.", "Energies are electronic ones, extrapolated to no smearing, with no zero-point, thermal or entropy terms and no spin–orbit coupling. They hold for this slab and coverage, and the slab's size wasn't varied for this case."], "doubts": ["Some of these results are doubtful; see the notes after them."], "reacting_bonds": {"site_and_mechanism": "the In adatom takes a top As atom's place, and pushes it out onto the surface"}, "outcome": "Two saddles were found on the path.", "values": [{"quantity": "barrier", "definition": "The energy of saddle 2 less that of the surface before the step. It's the path's largest rise from a minimum to a later saddle.", "eV": {"r²SCAN+rVV10": 1.49, "HSE06-D3(BJ)": 1.53, "rev-vdW-DF2": 1.4, "RPBE": 1.46}, "agreement": "The slab's 3 methods with dispersion span 0.13 eV, or 9% of r²SCAN+rVV10's value.", "zero_point_term_to_add_eV": {"r²SCAN+rVV10": -0.01}}, {"quantity": "reverse barrier", "definition": "The energy of saddle 2 less that of the path's end. It's the largest such rise on the way back from the path's end.", "eV": {"r²SCAN+rVV10": 0.72, "HSE06-D3(BJ)": 0.75, "rev-vdW-DF2": 0.54, "RPBE": 0.69}, "agreement": "The slab's 3 methods with dispersion span 0.21 eV, or 29% of r²SCAN+rVV10's value.", "zero_point_term_to_add_eV": {"r²SCAN+rVV10": -0.01}}, {"quantity": "reaction energy", "definition": "The energy of the path's end less that of the surface before the step. It's negative where the step releases energy. The product is the minimum in which this path ends, and may not be the lowest.", "eV": {"r²SCAN+rVV10": 0.77, "HSE06-D3(BJ)": 0.78, "rev-vdW-DF2": 0.86, "RPBE": 0.76}, "agreement": "The slab's 3 methods with dispersion agree on the sign, and span 0.09 eV, or 12% of r²SCAN+rVV10's value. RPBE, without dispersion, has the same sign as r²SCAN+rVV10.", "zero_point_term_to_add_eV": {"r²SCAN+rVV10": 0.0}}, {"quantity": "reaction energy to the lowest product found", "definition": "The same equation's energy, to the lowest product found, which DFT relaxed from a like state that this or another case had reached on the same face. This case's series take this value. In it As11 is bonded to As8 and As7; In145 is bonded to Si23, Si27 and As12.", "eV": {"r²SCAN+rVV10": 0.53, "HSE06-D3(BJ)": 0.51, "rev-vdW-DF2": 0.67, "RPBE": 0.66}, "agreement": "The slab's 3 methods with dispersion agree on the sign, and span 0.16 eV, or 30% of r²SCAN+rVV10's value. RPBE, without dispersion, has the same sign as r²SCAN+rVV10."}], "rate_constants": {"about": "log₁₀ of rates in s⁻¹ over one saddle at one site, by harmonic transition-state theory. Each takes its method's energies, and r²SCAN+rVV10's quantum vibrations of the atoms that the zero-point terms cover, with those under 50 cm⁻¹ raised to that. The spread is that of the methods with dispersion. It isn't the whole error, since tunnelling, other paths, anharmonic motion and the other atoms' entropy are left out. None is given where a barrier is too low for the theory, or from a molecule that the method binds by under 3kT. They haven't been checked against measurements, and aren't rates of growth or etching.", "tables": [{"of": "From the surface before the step over saddle 2.", "rates": [{"celsius": 400, "log10_per_second": {"r²SCAN+rVV10": 1.2, "HSE06-D3(BJ)": 0.9, "rev-vdW-DF2": 1.9, "RPBE": 1.4}, "spread_in_decades": 1.0}, {"celsius": 600, "log10_per_second": {"r²SCAN+rVV10": 3.8, "HSE06-D3(BJ)": 3.5, "rev-vdW-DF2": 4.3, "RPBE": 3.9}, "spread_in_decades": 0.8}, {"celsius": 800, "log10_per_second": {"r²SCAN+rVV10": 5.4, "HSE06-D3(BJ)": 5.2, "rev-vdW-DF2": 5.8, "RPBE": 5.5}, "spread_in_decades": 0.6}, {"celsius": 1000, "log10_per_second": {"r²SCAN+rVV10": 6.4, "HSE06-D3(BJ)": 6.3, "rev-vdW-DF2": 6.8, "RPBE": 6.6}, "spread_in_decades": 0.5}]}, {"of": "Backwards from the path's end over saddle 2.", "rates": [{"celsius": 400, "log10_per_second": {"r²SCAN+rVV10": 6.9, "HSE06-D3(BJ)": 6.7, "rev-vdW-DF2": 8.2, "RPBE": 7.1}, "spread_in_decades": 1.5}, {"celsius": 600, "log10_per_second": {"r²SCAN+rVV10": 8.2, "HSE06-D3(BJ)": 8.0, "rev-vdW-DF2": 9.2, "RPBE": 8.3}, "spread_in_decades": 1.2}, {"celsius": 800, "log10_per_second": {"r²SCAN+rVV10": 8.9, "HSE06-D3(BJ)": 8.8, "rev-vdW-DF2": 9.7, "RPBE": 9.0}, "spread_in_decades": 0.9}, {"celsius": 1000, "log10_per_second": {"r²SCAN+rVV10": 9.4, "HSE06-D3(BJ)": 9.3, "rev-vdW-DF2": 10.1, "RPBE": 9.5}, "spread_in_decades": 0.8}]}]}, "notes": ["Where two minima follow each other on the path, the saddle between them wasn't located. They can differ in conformation or in bonding."], "states": {"about": "All of these are r²SCAN+rVV10's, unless a key names another method. An atom's number is its place in the cell, and a bonded neighbour is any atom within about 1.3 times the sum of the covalent radii, which at a saddle can be a mere contact. Energies count from the surface before the step, with any arriving gas far away. An imaginary wavenumber is from DFT's curvature along a direction that the optimiser's model gave, so its size is a lower limit. Bader's charges are left out where their basins were doubtful, and on a slab with covalent bonds between like atoms, where their signs can mislead. Löwdin's are on another scale, and are too positive by the electrons that their orbitals miss, as their mean shows. Atoms' moments are Hirshfeld's. A slab's gap and edges are those of the whole thin slab at its k-points, surface states and underside included, so they aren't the material's own. Those points omit Γ, so they can overstate even the slab's gap, and serve only to compare states. The dipole is the whole cell's, and is positive where its positive end is on top.", "in_order": [{"state": "the surface before the step", "is": "a minimum", "energy_eV": 0.0, "bonded_neighbours_Å": {"As12": "Si24 2.42, Si28 2.42, In145 2.68", "In145": "As11 2.68, As12 2.68"}, "loewdin_charges_e": {"As12": -0.2, "In145": 0.32, "mean of all atoms": 0.04}, "moments_muB": {"cell": 1.0, "In145": 0.46, "As11": 0.15, "As12": 0.15}, "gap_eV": {"r²SCAN+rVV10": 0.83, "HSE06-D3(BJ)": 1.08}, "band_edges_from_the_vacuum_eV": {"r²SCAN+rVV10": {"highest_filled": -5.24, "lowest_empty": -4.41}, "HSE06-D3(BJ)": {"highest_filled": -5.34, "lowest_empty": -4.25}}, "dipole_e_Å": -0.44}, {"state": "the path's start", "is": "a minimum", "energy_eV": 0.0}, {"state": "intermediate 1", "is": "a minimum", "energy_eV": 0.21}, {"state": "saddle 1", "is": "a saddle", "energy_eV": 0.54, "imaginary_wavenumber_per_cm": 23, "bonded_neighbours_Å": {"As12": "Si28 2.37, Si24 2.40, In145 2.81", "In145": "As12 2.81, As16 3.14"}, "loewdin_charges_e": {"As12": -0.23, "In145": 0.33, "mean of all atoms": 0.04}, "moments_muB": {"cell": 1.0, "As11": 0.44, "As12": 0.22}, "gap_eV": {"r²SCAN+rVV10": 0.67, "HSE06-D3(BJ)": 1.02}, "dipole_e_Å": -0.21, "other_bonds_since_the_reactants": "As16–In145 formed, and As11–In145 parted"}, {"state": "intermediate 2", "is": "a minimum", "energy_eV": 0.24, "other_bonds_since_the_reactants": "As9–In145 formed, and As11–In145 parted"}, {"state": "intermediate 3", "is": "a minimum", "energy_eV": 1.17, "other_bonds_since_the_reactants": "As11–As12, Si24–In145 and Si28–In145 formed, and As11–In145 and As12–Si28 parted"}, {"state": "saddle 2", "is": "a saddle", "energy_eV": 1.49, "imaginary_wavenumber_per_cm": 99, "bonded_neighbours_Å": {"As12": "As11 2.41, In145 2.54", "In145": "As12 2.54, Si28 2.55, Si24 2.72"}, "loewdin_charges_e": {"As12": -0.04, "In145": 0.17, "mean of all atoms": 0.04}, "moments_muB": {"cell": 1.0, "In145": 0.31, "As12": 0.23}, "gap_eV": {"r²SCAN+rVV10": 0.58, "HSE06-D3(BJ)": 0.85}, "dipole_e_Å": -0.55, "other_bonds_since_the_reactants": "As11–As12, Si24–In145 and Si28–In145 formed, and As11–In145, As12–Si24 and As12–Si28 parted"}, {"state": "the path's end", "is": "a minimum", "energy_eV": 0.77, "bonded_neighbours_Å": {"As12": "As11 2.46, In145 2.56", "In145": "As12 2.56, Si28 2.57, Si24 2.57"}, "loewdin_charges_e": {"As12": -0.02, "In145": 0.25, "mean of all atoms": 0.04}, "moments_muB": {"cell": 1.0, "As12": 0.77}, "gap_eV": {"r²SCAN+rVV10": 1.09, "HSE06-D3(BJ)": 1.53}, "dipole_e_Å": -0.53, "other_bonds_since_the_reactants": "As11–As12, Si24–In145 and Si28–In145 formed, and As11–In145, As12–Si24 and As12–Si28 parted"}]}, "structures": {"about": "Positions in Å of the reacting groups and the atoms that hold them, with the vacuum along +z. The slab is periodic in its plane, so two bonded atoms may be printed a cell apart. The minima and saddles are r²SCAN+rVV10's.", "the path's start": "As11 7.29 7.69 15.17; As12 11.93 7.69 15.17; As16 10.89 11.51 15.17; Si24 11.46 5.77 13.77; Si28 11.47 9.60 13.75; In145 9.61 8.17 16.41", "saddle 1": "As11 7.92 7.69 15.25; As12 11.20 7.71 15.15; As16 10.87 11.50 15.10; Si24 11.41 5.76 13.77; Si28 11.41 9.57 13.70; In145 11.31 9.40 17.39", "saddle 2": "As11 7.65 7.63 15.23; As12 9.67 6.68 16.16; As16 10.91 11.68 15.18; Si24 11.36 5.58 13.90; Si28 11.53 9.90 13.71; In145 11.72 7.90 15.27", "the path's end": "As11 7.43 7.69 15.18; As12 9.11 7.65 16.98; As16 10.89 11.66 15.20; Si24 11.45 5.58 13.79; Si28 11.45 9.79 13.80; In145 10.91 7.69 15.17"}, "notes_on_the_results": {"doubts": ["Intermediate 3 lies 0.93 eV above intermediate 2. No path up to it was converged, so a higher saddle may lie there."]}, "run_times": ["relaxations with the learned potential PET-MAD and D3(BJ), 5 runs (145 atoms): 78 to 241 s each on 8 vCPUs (AMD EPYC, Intel Xeon).", "r²SCAN+rVV10 relaxation in our DFT code, with the learned potential PET-MAD choosing the steps, 9 runs (145 atoms): 228 to 1,336 s each on 16 vCPUs (AMD EPYC, Intel Xeon).", "r²SCAN+rVV10 single point in our DFT code, with a search for lower electronic states, 16 runs (145 atoms): 189 to 761 s each on 16 vCPUs (AMD EPYC, Intel Xeon, Intel Xeon 6975P-C).", "search for the step's paths with the learned potential PET-MAD and D3(BJ) (145 atoms): 2,661 s on 16 vCPUs (Intel Xeon).", "r²SCAN+rVV10 search for saddles and their ends in our DFT code, with the learned potential PET-MAD choosing the steps (145 atoms): 24,160 s on 16 vCPUs (Intel Xeon).", "rev-vdW-DF2 single point in our DFT code, with a search for lower electronic states, 2 runs (145 atoms): 121 to 194 s each on 16 vCPUs (AMD EPYC).", "RPBE single point in our DFT code, with a search for lower electronic states, 2 runs (145 atoms): 97 to 184 s each on 16 vCPUs (AMD EPYC).", "HSE06-D3(BJ) single point in our DFT code, with a search for lower electronic states, 2 runs (145 atoms): 34 to 35 s each on one H100.", "rev-vdW-DF2 single points on 3 structures in our DFT code, with a search for lower electronic states (145 atoms): 467 s on 16 vCPUs (AMD EPYC).", "RPBE single points on 3 structures in our DFT code, with a search for lower electronic states (145 atoms): 420 s on 16 vCPUs (AMD EPYC).", "HSE06-D3(BJ) single points on 3 structures in our DFT code, with a search for lower electronic states (145 atoms): 90 s on one H100.", "r²SCAN+rVV10 force constants by finite differences in our DFT code, 4 runs (145 atoms): 769 to 3,476 s each on 16 vCPUs (AMD EPYC, Intel Xeon)."]}